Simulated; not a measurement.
{"formula": "Ni2Pt", "space_group": "C2/m", "property": "magnetocrystalline anisotropy and orbital moments", "method": {"name": "r²SCAN with spin–orbit coupling, in the projected form, by second variation, summed by tetrahedra, without the spins' canting", "program": "dft", "known_error": "On 20 ferromagnetic metals in our tests, given their measured structures and orders, it had the measured easy direction for 16 and the anisotropy constant within a factor of two for 10, but another order can reverse its sign. r²SCAN has no unique form for spins that can tilt. On 60 random magnets with small cells, in the DFT code but with smearing, older PAW data and coarser k-meshes, the spin–orbit part in its multicollinear form, which we trust less, differed from the projected form's by a median of 21%, and had the other sign for 6."}, "notes": ["The anisotropy field is 2K/M, the magnetic hardness is √(K/μ₀M²), and the bound on the energy product is for a coercivity as large as that field.", "With so heavy an element, second variation can be a third off a self-consistent result.", "The anisotropy is for 0 K, and includes the dipolar energy. We haven't tested the orbital moments against measurements.", "An element's sites are numbered as they come in the structure.", "The remaining notes are on the crystal's structure and ground state.", "r²SCAN can give a metal moments that are too large, or that the real one lacks, and can choose the wrong order."], "structure": {"cell": {"a": 8.098, "b": 3.696, "c": 5.171, "beta": 107.14}, "sites": [["Ni", "2a", 0, 0, 0], ["Ni", "2c", 0, 0, 0.5], ["Ni", "4i", 0.3316, 0, 0.1641], ["Pt", "4i", 0.34, 0, 0.6791]], "relaxed_in": "r²SCAN", "starting_structure": "a calculated one from the Alexandria database"}, "values": {"anisotropy_constant_MJ_per_m3": 3.97, "anisotropy_energy_meV_per_magnetic_atom": 0.46, "easy_axis": "[1 0 −0.60]", "direction_is_clear_of_the_k_point_error": true, "anisotropy_field_T": 16, "magnetic_hardness_parameter": 3.51, "bound_on_the_energy_product_kJ_per_m3": 80, "spin_magnetisation_T": 0.64, "orbital_moments_μB": {"spins along [1 0 −0.60]": {"Ni1": 0.003, "Ni2": 0.043, "Ni3": 0.056, "Pt": 0.104}, "spins along [0.39 0 1]": {"Ni1": 0.044, "Ni2": 0.002, "Ni3": 0.035, "Pt": 0.117}}}, "ground_state": {"method": "r²SCAN", "program": "dft", "energy_above_hull_meV_per_atom": 9, "magnetic_order": "ferromagnetic"}, "notes_on_the_results": {"notes": ["Spin–orbit coupling is added to the collinear state by second variation. In r²SCAN the spin moments within atomic spheres are Ni1 0.92, Ni2 0.87, Ni3 0.91, Pt 0.37 μB. The magnetic atoms are taken to be those of Ni1, Ni2 and Ni3.", "The easiest direction is [1 0 −0.60]. Spins along [0.39 0 1] cost 0.46 meV per magnetic atom more, and along b, the hardest, 0.47. The barrier between the first two is K = 3.97 MJ/m³, to within about 0.17 from the k-points and how they are summed.", "In meV per magnetic atom, the energy along [0.39 0 1] less that along [1 0 −0.60] is made of +0.47 from spin–orbit coupling in second variation with smearing, −0.01 from removing the smearing and +0.00 from the dipolar fields between the atoms (without a sample's shape). Half the change in each element's spin–orbit energy is Ni +0.04, Pt +0.42. That splits what two elements cause together equally between them, and would add up to the first part if second order were exact.", "Orbital moments are means over a site's atoms, projected on orthogonalised (Löwdin) atomic orbitals, in second variation, and positive where parallel to the atom's spin.", "The dipolar part is summed over the spin density of the run without spin–orbit coupling. It leaves out each atom's field on itself, taking an atom to be all the points that lie nearest to it.", "In its projected form, r²SCAN sees the spin density only along the direction that is being tested, so a tilt of the spins away from that direction has no exchange field. Symmetry lets the spins cant when they lie along some of these directions. The projected form leaves out the energy of that canting, which can exceed the whole anisotropy, and reverse its sign.", "The finest k-mesh has 14,580 points. The directions' energies are summed on it by tetrahedra, which have no smearing but converge more slowly with the k-mesh. The density, the spin and orbital moments and the elements' shares have a Gaussian smearing of 0.1 eV. The PAW data and the cutoff, of 627 eV, are the defaults of the DFT code."]}, "run_times": {"this_property": ["r²SCAN single point (6 atoms, 540 k-points, spin-polarised): 1.7 min on 4 vCPUs (Intel Xeon).", "NumPy and SciPy, dipolar sum over the spin density: 6 s on 4 vCPUs (Intel Xeon).", "r²SCAN single point with force-theorem magnetic anisotropy, continued from the converged state, 2 runs (6 atoms, 540 k-points, spin-polarised): 10 min (4,320-point k-mesh for the non-self-consistent bands) and 23 min (14,580-point k-mesh for the non-self-consistent bands) on 4 vCPUs (Intel Xeon).", "Together these used 2.3 vCPU-hours."]}}